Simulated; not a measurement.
{"formula": "ZnRhTeO6", "space_group": "P-31c", "property": "band gap", "method": {"name": "HSE06, without phonons or spin–orbit coupling", "program": "dft", "known_error": "In our one test on a magnet of a 4d or 5d metal HSE06's gap was about 2 eV wider than the measured one, and in 44 magnetic insulators of 3d metals it missed by 0.7 eV on average."}, "notes": ["The least direct gap is taken within one spin.", "HSE06 with spin–orbit coupling isn't set up here for magnets.", "Spin–orbit coupling, which is left out, may change this gap.", "An atomic sphere holds only a third to three quarters of a 4d or 5d ion's spin.", "The remaining notes are on the crystal's structure and ground state.", "Without a U, r²SCAN can turn an insulating oxide or halide with moments into a metal.", "The magnetic orders were compared without spin–orbit coupling, which is strong on Rh, and can change which is lowest.", "r²SCAN can give a metal moments that are too large, or that the real one lacks, and can choose the wrong order."], "caution": "Some of these results are doubtful; see the notes after them.", "values": {"band_gap_eV": 0.69, "gap_type": "indirect", "valence_top_at": "M", "conduction_bottom_at": "Γ", "least_direct_gap_eV": 1.01, "least_direct_gap_at": "Γ", "band_gap_with_spin_orbit_eV": null, "sizes_of_the_largest_moments_within_atomic_spheres_μB": {"Rh": 0.57}}, "structure": {"cell": {"a": 5.108, "c": 8.853}, "sites": [["Zn", "2b", 0, 0, 0], ["Rh", "2c", "1/3", "2/3", 0.25], ["Te", "2d", "2/3", "1/3", 0.25], ["O", "12i", 0.006, 0.3525, 0.6319]], "relaxed_in": "r²SCAN", "starting_structure": "a calculated one from the Alexandria database"}, "ground_state": {"method": "r²SCAN", "program": "dft", "energy_above_hull_meV_per_atom": 60, "band_gap_eV": 0.0, "band_gap_with_spin_orbit_eV": 0.0, "magnetic_order": "ferromagnetic"}, "notes_on_the_results": {"notes": ["Both edges belong to the minority spin.", "HSE06 can hold up moments and open a false gap in a compound of a 4d or 5d metal that is really a metal, as many ruthenates and molybdates are.", "The structure was relaxed as a metal's, since r²SCAN leaves it no gap."]}, "run_times": {"this_property": ["HSE06 single point with band energies, 2 runs (18 atoms, 75 k-points, spin-polarised): 87 s (bands at 12 k-points) and 91 s (bands at 6 k-points) on 16 vCPUs (AMD EPYC).", "PBEsol+U single point, 6 runs (18 atoms, 18 k-points, spin-polarised): 9 to 19 s each on 4 vCPUs (AMD EPYC), summing to 78 s.", "PBEsol+U search for the lowest filling of the orbitals (18 atoms, 18 k-points, spin-polarised, light settings): 66 s on 4 vCPUs (AMD EPYC).", "HSE06 single point with band energies (18 atoms, 75 k-points, bands at 12 k-points, spin-polarised): 9.6 min on 16 vCPUs (AMD EPYC).", "Together these used 3.5 vCPU-hours."]}}